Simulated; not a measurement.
{"formula": "LaZrFe2Ge2C", "space_group": "Cm", "property": "Bader charges", "method": {"name": "r²SCAN, with Bader's analysis of the density", "program": "our DFT code", "known_error": "In our tests on over 100 crystals, our DFT code's and VASP's mean charges of an element differed by 0.01 e in the median, and by about 0.3 e at most, in perchlorates, where our DFT code's match a calculation with all the electrons."}, "notes": ["Sites are numbered by element in the order of the structure's list, and are given only where an element's atoms differ by 0.05 e or more.", "A Bader charge is not an oxidation state: in a salt it's usually smaller, and in an alloy it also counts how the atoms share the space.", "Our own script averages the atoms' charges, and gives any maximum of the density on a bond between two like atoms of a non-metal or metalloid to those atoms.", "Electrons between the atoms, as in an electride, count as an atom's unless the density has a maximum there.", "The remaining notes are on the crystal's structure and ground state.", "r²SCAN puts the magnetic metals Cr, Fe and Co too low in energy beside many of their compounds, so one that has been made can seem unstable, most of all where that element is among its competing phases.", "r²SCAN can give a metal moments that are too large, or that the real one lacks, and can choose the wrong order."], "structure": {"cell": {"a": 10.748, "b": 3.809, "c": 7.064, "beta": 125.67}, "sites": [["La", "2a", 0, 0, 0], ["Zr", "2a", 0.123, 0, 0.5691], ["Fe", "2a", 0.367, 0, 0.2183], ["Fe", "2a", 0.7679, 0, 0.369], ["Ge", "2a", 0.412, 0, 0.6058], ["Ge", "2a", 0.7073, 0, 0.9539], ["C", "2a", 0.5762, 0, 0.3311]], "relaxed_in": "r²SCAN", "starting_structure": "a calculated one from the Open Quantum Materials Database"}, "values": {"mean_charges_e": {"La": 1.45, "Zr": 1.7, "Fe": 0.29, "Ge": -1.02, "C": -1.68}, "charges_of_unlike_sites_e": {"Ge1": -0.98, "Ge2": -1.06}, "mean_basin_volumes_Å3": {"La": 20.0, "Zr": 15.1, "Fe": 12.8, "Ge": 21.5, "C": 13.8}}, "ground_state": {"method": "r²SCAN", "program": "our DFT code", "energy_above_hull_meV_per_atom": 188, "magnetic_order": "antiferromagnetic"}, "run_times": {"this_property": ["Our DFT code, r²SCAN single point with Bader charges (14 atoms, 480 k-points, spin-polarised): 2.4 min on 16 vCPUs (Intel Xeon)."]}}